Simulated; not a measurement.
{"formula": "PdCuAl3", "space_group": "Cmc2_1", "property": "optical response and colour of a metal", "method": {"name": "r²SCAN", "program": "dft", "known_error": "In our tests on 21 metals, its reflectance near 633 nm missed the measured one by 4 percentage points in the median, but by 19 to 28 in copper, TiN and AuAl₂, and in an earlier test by 38 in VN."}, "notes": ["The spectrum is that of independent particles, without local fields or spin–orbit coupling. The free electrons' damping isn't calculated, but taken as 0.1 eV. The transitions between bands are smeared by 0.1 eV, and their lifetimes, which would smooth peaks and dips, are left out.", "A reflectance is a flat surface's at normal incidence, and the colour is that of its mirror reflection in daylight. They and ε are means over polarisations. The film is free-standing and has that mean ε, and the sunlight is AM1.5G. The sphere is far smaller than the wavelength, and a value for a range is a mean over photon energy.", "r²SCAN puts the filled d bands of Cu too high, so any transitions from them begin too low, in a true metal by some tenths of an eV.", "The lowest plasmon is taken as the first energy at which ε₁ rises through zero with an ε₂ under 2, or under 5 if that zero is sharp. The strongest peak of energy loss can lie far higher. Over 8 eV ε₁ often grazes zero, so the plasmon can be many eV wide, and another zero could have counted. Its energy hasn't been tested against measurement."], "values": {"unscreened_plasma_energy_of_free_electrons_eV": 3.54, "least_unscreened_plasma_energy_over_polarisations_eV": 2.95, "polarisation_of_plasmon_and_onset": "along c", "lowest_plasmon_eV": 16.76, "interband_onset_eV": null, "reflectance_percent": {"450 nm": 64, "550 nm": 64, "633 nm": 63, "650 nm": 62}, "permittivity_at_633_nm": {"ε1": -2.0, "ε2": 34}, "interband_ε2": {"0.5 eV": 58, "0.75 eV": 50, "1 eV": 66, "1.25 eV": 54, "1.5 eV": 36, "2 eV": 34, "3 eV": 18, "5 eV": 6.8}, "plasmonic_quality_−ε1/ε2_at_633_nm": 0.06, "colour_CIELAB": {"L*": 84, "a*": -1, "b*": 0, "C*": 1}, "sunlight_absorbed_by_an_opaque_piece_percent": 35, "daylight_through_a_10_nm_film_percent": 13, "width_of_hyperbolic_range_eV": 0.0, "absorption_of_a_small_sphere_in_water_um2_per_um3": {"400 to 700 nm": 10, "700 to 1350 nm": 3.1}, "mean_interband_ε2_from_800_to_2500_nm": 53}, "structure": {"cell": {"a": 4.467, "b": 13.67, "c": 4.658}, "sites": [["Pd", "4a", 0, 0.1422, 0], ["Cu", "4a", 0, 0.3602, 0.1198], ["Al", "4a", 0, 0.054, 0.5006], ["Al", "4a", 0, 0.2476, 0.5412], ["Al", "4a", 0, 0.444, 0.6234]], "relaxed_in": "r²SCAN", "starting_structure": "a calculated one from the Alexandria database"}, "ground_state": {"method": "r²SCAN", "program": "dft", "energy_above_hull_meV_per_atom": 106, "magnetic_order": "none"}, "notes_on_the_results": {"notes": ["The free electrons' plasma energy is 3.54 eV (3.2 along a, 3.0 along b and 4.3 along c). The plasmon is given for light polarised along c, where the crystal conducts best. That polarisation's ε₁ first rises through zero at 0.66 eV, but with an ε₂ of 52 that is too damped to count as a plasmon. The lowest zero that is sharp, or has little loss, is the plasmon at 16.76 eV.", "Up to 8 eV, the mean ε₂ of the transitions between bands has a local peak of 72 at 1.1 eV. For light polarised along c, the ε₂ of the transitions between bands is already over 1 at 0.3 eV, the lowest energy that is looked at, so no onset is given. A clear window, in which it stays under 1 just above the plasmon, is looked for only where the plasmon lies under 5 eV.", "At 633 nm, by axis, ε is −6.7 + 34i along a, 3.2 + 31i along b and −2.5 + 37i along c. Depending on the polarisation, it reflects 65% along a, 59% along b and 64% along c, a contrast of 6 points.", "The absorption of a small sphere of it in water has no strong, clear peak between 0.5 and 5 eV, but rises to 79 μm² per μm³ by 5 eV. The sphere's plasmon needs ε₁ near −3.5 and a small ε₂.", "From 1.07 eV to 2.43 eV, ε₁ is negative for one polarisation and positive for another, and that is the widest of several such stretches. But to count as hyperbolic it has to be larger in size than ε₂ in both, and no such range is 0.05 eV wide. Within that stretch it comes nearest at 1.52 eV, where ε is −18 + 38i along a, 14 + 32i along b and −5.7 + 38i along c.", "The remaining notes are on the crystal's structure and ground state.", "The crystal lies 106 meV per atom above another structure of this formula, one built by analogy with a form of PdPtAl₃, in space group P3m1."]}, "run_times": {"this_property": ["r²SCAN single point with independent-particle optics (10 atoms, 400 k-points, 100-point k-mesh for the optics, 103 bands, k·p interpolation between the k-points): 87 s on 4 vCPUs (Intel Xeon)."]}}